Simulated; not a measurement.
{"formula": "Hf(H2PO4)(PO4)·2H2O", "space_group": "P2_1", "property": "piezoelectric response", "method": {"name": "r²SCAN+rVV10, from the Berry phases and stresses of strained cells, the Born charges and the vibrations at Γ, at 0 K, with the response to a field in r²SCAN", "program": "dft", "known_error": "In our tests of r²SCAN on three crystals like wurtzite, d₃₃ was 2 to 20% from the measured one, and a soft crystal's coefficients, or those whose electrons' and atoms' parts largely cancel, can be much further off."}, "notes": ["The H nuclei's zero-point motion is left out, and can change the response greatly where a hydrogen bond is short or a group of atoms turns easily.", "The coefficients are the independent ones of one domain, in Voigt's notation, with x along a and y in the plane of a and b. e is for a held strain, and d for a free crystal. Both change sign in the inverted crystal.", "The values leave out spin–orbit coupling.", "The remaining notes are on the crystal's structure and ground state.", "The gap in r²SCAN+rVV10 is typically 20 to 30% too narrow, by our tests."], "caution": "Some of these results are doubtful; see the notes after them.", "values": {"largest_longitudinal_e_C_per_m2": 0.16, "largest_longitudinal_d_pC_per_N": null, "largest_shear_d_pC_per_N": null, "size_of_hydrostatic_d_pC_per_N": null, "largest_longitudinal_g_mV_m_per_N": null, "largest_thickness_coupling_k2_percent": null, "largest_shear_thickness_coupling_k2_percent": null, "largest_clamped_film_e31f_C_per_m2": null, "largest_harvesting_figure_GPa": null, "e_C_per_m2": {"e14": 0.0, "e16": -0.03, "e21": -0.25, "e22": 0.05, "e23": -0.05, "e25": -0.2, "e34": 0.21, "e36": 0.07}, "d_pC_per_N": null, "elastic_constants_GPa": {"C11": 94.3, "C12": 7.6, "C13": 12.8, "C22": 162, "C23": 7.5, "C33": 30.4, "C44": 4.7, "C55": 10.6, "C66": 14.6, "C15": 3.9, "C25": 6.8, "C35": 1.9, "C46": 2.8}}, "structure": {"cell": {"a": 5.355, "b": 6.568, "c": 12.217, "beta": 100.97}, "sites": [["Hf", "2a", 0.1819, -0.0028, 0.3701], ["H", "2a", -0.0567, 0.1453, 0.9717], ["H", "2a", 0.0057, 0.0756, 0.0953], ["H", "2a", 0.1091, 0.4045, 0.1289], ["H", "2a", 0.168, 0.5719, 0.2223], ["H", "2a", 0.3554, 0.074, 0.0399], ["H", "2a", 0.5158, 0.9059, 0.8141], ["P", "2a", 0.2453, 0.4961, 0.4421], ["P", "2a", 0.3802, 0.5879, 0.8069], ["O", "2a", 0.0827, 0.5003, 0.5322], ["O", "2a", 0.1129, 0.5022, 0.7727], ["O", "2a", 0.0661, 0.1637, 0.0418], ["O", "2a", 0.1855, 0.6821, 0.3651], ["O", "2a", 0.186, 0.3077, 0.3689], ["O", "2a", 0.2131, 0.5244, 0.1529], ["O", "2a", 0.3548, 0.8238, 0.7952], ["O", "2a", 0.4655, 0.5287, 0.9324], ["O", "2a", 0.4298, 0.0042, 0.259], ["O", "2a", 0.4733, -0.0029, 0.5027]], "relaxed_in": "r²SCAN+rVV10", "starting_structure": "a calculated one from the Materials Project"}, "ground_state": {"method": "r²SCAN+rVV10", "program": "dft", "energy_above_hull_meV_per_atom": 12, "magnetic_order": "none"}, "notes_on_the_results": {"notes": ["Strain coefficients, for a free crystal, as calculated but too unsure to count: d₁₄ = 0.3, d₁₆ = −2.0, d₂₁ = −1.9, d₂₂ = 1.2, d₂₃ = −0.1, d₂₅ = −18.6, d₃₄ = 47.1 and d₃₆ = −4.3 pC/N.", "The longitudinal e is largest in size along (x, y, z) = (−0.15, 0.62, 0.77), at +0.16 C/m². Of that, +0.04 comes from the electrons with the atoms held, and +0.12 from the atoms' shifts, to which the vibration at 233 cm⁻¹ (75% O, 11% Hf and 10% P, by kinetic energy) gives +0.09.", "The coupling k² of a plate's longitudinal thickness vibration is too unsure to count as a result, since a strain or a vibration is so soft that a small error in its stiffness would change it by more than a quarter. A shear thickness vibration's k² is too unsure to count as a result, since a small error in the forces would change it by more than a quarter.", "A clamped film's transverse coefficient e₃₁,f is too unsure to count as a result, since a small error in the forces would change it by more than a quarter.", "The strain coefficients d are too unsure to count one by one, since together they would change by more than a quarter with C₁₁, C₂₂, … C₆₆ each 1 GPa stiffer and the vibrations stiffer by their likely error. Most of that change comes from the vibrations, the lowest of which is at 48 cm⁻¹. So stiffened, the largest longitudinal d would be 5.9 pC/N, a plate's largest voltage coefficient g would be 101 mV m/N and the largest shear coefficient would be 15.0 pC/N. The hydrostatic coefficient is too unsure to count as a result, since a small error in the forces would change it by more than a quarter. The least principal strain coefficient for a field along the polar axis is too unsure to count as a result, since a small error in the forces would change it by more than a quarter.", "Those oversensitive figures came out as follows: the longitudinal k² 1.6%, the shear k² 13.2%, e₃₁,f 0.62 C/m², e₃₁,f²/ε 5.8 GPa, the largest longitudinal d 19.3 pC/N, a plate's largest g 280.0 mV m/N, the largest shear coefficient 47.2 pC/N, the hydrostatic coefficient 0.8 pC/N and the least principal strain coefficient −8.4 pC/N."]}, "run_times": {"this_property": ["r²SCAN+rVV10 finite-difference Γ-point phonons with their ground state (38 atoms, 24 k-points): 18 min on 16 vCPUs (Intel Xeon).", "r²SCAN DFPT permittivity and Born charges with their ground state (38 atoms, 24 k-points, further k-points of its own for the field's response): 56 s on 16 vCPUs (Intel Xeon).", "r²SCAN+rVV10 single point with Berry-phase polarisation, 9 runs (38 atoms, 40 k-points): 18 to 33 s each on 16 vCPUs (Intel Xeon), summing to 3.5 min.", "Together these used 5.9 vCPU-hours."]}}